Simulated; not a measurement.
{"formula": "Pb3Mn5V2O16", "space_group": "P-3m1", "property": "magnetocrystalline anisotropy and orbital moments", "method": {"name": "r²SCAN with spin–orbit coupling, in the projected form, by second variation, without the spins' canting", "program": "dft", "known_error": "On insulators with first-row d³ or high-spin d⁵ ions in our tests, it missed the measured anisotropy by up to 0.35 meV per magnetic atom. On eight of those in the DFT code, second variation missed by up to 0.13 meV, which was half of that crystal's measured value, and gave the wrong sign for one with a tiny anisotropy. r²SCAN has no unique form for spins that can tilt. On 60 random magnets with small cells, in the DFT code but with older PAW data and coarser k-meshes, the spin–orbit part in its multicollinear form, which we trust less, differed from the projected form's by a median of 21%, and had the other sign for 6."}, "notes": ["These values belong to the calculated collinear order, which may well not be the real one, and another order would have others.", "With so heavy an element, second variation can be a third off a self-consistent result.", "The anisotropy is for 0 K, and includes the dipolar energy. We haven't tested the orbital moments against measurements.", "An element's sites are numbered as they come in the structure.", "The remaining notes are on the crystal's structure and ground state.", "In our tests on oxides of divalent Mn or Ni, the gap in r²SCAN with a U was mostly too narrow, by up to 1.8 eV.", "r²SCAN+U can choose the wrong magnetic order, or give one to a crystal that really has none."], "caution": "Some of these results are doubtful; see the notes after them.", "values": {"anisotropy_constant_MJ_per_m3": -0.079, "anisotropy_energy_meV_per_magnetic_atom": -0.032, "easy_plane_at_right_angles_to": "c", "direction_is_clear_of_the_known_error": false, "spin_magnetisation_T": 0.68, "orbital_moments_μB": {"spins along c": {"Mn1": -0.004, "Mn2": -0.016, "O2": 0.003, "O4": 0.003}, "spins along a": {"Mn1": -0.003, "Mn2": -0.015, "O2": 0.003, "O4": 0.002}}}, "structure": {"cell": {"a": 5.732, "c": 11.391}, "sites": [["Pb", "1a", 0, 0, 0], ["Pb", "2d", "1/3", "2/3", 0.2354], ["Mn", "2c", 0, 0, 0.3091], ["Mn", "3f", 0.5, 0, 0.5], ["V", "2d", "1/3", "2/3", 0.8628], ["O", "2d", "1/3", "2/3", 0.0088], ["O", "2d", "1/3", "2/3", 0.5844], ["O", "6i", 0.1664, 0.8336, 0.8168], ["O", "6i", 0.1773, 0.8227, 0.4071]], "relaxed_in": "r²SCAN+U (U = 1.7 eV on Mn and 1 eV on V)", "starting_structure": "a measured one from the Crystallography Open Database"}, "ground_state": {"method": "r²SCAN+U", "program": "dft", "energy_above_hull_meV_per_atom": 0, "magnetic_order": "ferromagnetic", "kind_of_order_is_decided_in_this_method": false}, "notes_on_the_results": {"notes": ["Spin–orbit coupling is added to the collinear state by second variation. In r²SCAN the spin moments within atomic spheres are Mn1 4.01, Mn2 2.71, V 0.08, O4 0.04 μB. This calculation leaves out the U, so its moments and gap differ from the ground state's. Without spin–orbit coupling, and on a rough k-mesh, the gap is about 0.6 eV.", "The spins come out lying in the plane at right angles to c. Along c they cost 0.0321 meV per magnetic atom more, so K = −0.079 MJ/m³, to within about 0.001 from the k-points and their smearing. K is less than semilocal functionals usually miss by in an insulator, so which direction is easier isn't settled.", "In meV per magnetic atom, the energy along a less that along c is made of +0.035 from spin–orbit coupling in second variation and −0.067 from the dipolar fields between the atoms (without a sample's shape). Half the change in each element's spin–orbit energy is Pb −0.006, Mn +0.047, V −0.003, O +0.001. That splits what two elements cause together equally between them, and would add up to the first part if second order were exact.", "Orbital moments are means over a site's atoms, projected on orthogonalised (Löwdin) atomic orbitals, in second variation, and positive where parallel to the atom's spin.", "The anisotropy field 2|K|/M would be 0.292 T, but no field, magnetic hardness or energy product is given as a value, since K's sign isn't settled.", "The dipolar part is summed over the spin density of the run without spin–orbit coupling. It leaves out each atom's field on itself, taking an atom to be all the points that lie nearest to it. With touching spheres as the atoms, it would be −0.065 meV per magnetic atom, in place of −0.067.", "In its projected form, r²SCAN sees the spin density only along the direction that is being tested, so a tilt of the spins away from that direction has no exchange field. Symmetry lets the spins cant when they lie along some of these directions. The projected form leaves out the energy of that canting, which can exceed the whole anisotropy, and reverse its sign. Second variation in the multicollinear form, which includes canting but can also give an ion a false anisotropy, above all one of spin ½, doesn't hold here, since the spins respond too strongly in it.", "The finest k-mesh has 600 points, with a smearing of 0.05 eV. The directions are compared by their free energies at that smearing. The PAW data and the cutoff, of 594 eV, are the defaults of the DFT code.", "The remaining notes are on the crystal's structure and ground state.", "The magnetic order is undecided, since the lowest states are too close to rank with confidence."]}, "run_times": {"this_property": ["r²SCAN single point (26 atoms, 75 k-points, spin-polarised): 34 s on 4 vCPUs (Intel Xeon).", "NumPy and SciPy, dipolar sum over the spin density: 47 s on 4 vCPUs (Intel Xeon).", "r²SCAN single point with force-theorem magnetic anisotropy, continued from the converged state, 2 runs (26 atoms, 75 k-points, 600-point k-mesh for the non-self-consistent bands, spin-polarised): 4.8 to 6.5 min each on 4 vCPUs (Intel Xeon).", "Together these used 51 vCPU-minutes."]}}